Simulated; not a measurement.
{"formula": "Co2B", "space_group": "I4/mcm", "property": "relaxed structure and ground state", "method": {"name": "BLYP", "program": "dft", "in_general": "The crystal is relaxed with density functional theory in a plane-wave PAW code, using BLYP, a GGA functional, with spin. DFT starts from a learned potential's guess (PET-MAD or PET-OMat) where that lies near the starting structure, and from the starting structure too where the guess goes far. A few collinear magnetic orders are tried wherever a moment survives, and the relaxation keeps the starting symmetry unless such an order lowers it. All this is at 0 K, for perfectly ordered crystals, without zero-point energy, spin–orbit coupling, a Hubbard U or long-range dispersion forces."}, "structure": {"cell": {"a": 4.992, "c": 4.38}, "sites": [["Co", "8h", 0.1709, 0.6709, 0], ["B", "4a", 0, 0, 0.25]], "relaxed_in": "BLYP", "starting_structure": "a measured one from the Crystallography Open Database", "before_relaxation": {"space_group": "I4/mcm", "cell": {"a": 5.016, "c": 4.22}, "sites": [["Co", "8h", 0.1663, 0.6663, 0], ["B", "4a", 0, 0, 0.25]]}}, "values": {"volume_Å3_per_atom": 9.09, "density_g_per_cm3": 7.83, "formation_energy_eV_per_atom": -0.115, "band_gap_eV": 0.0, "magnetic_order": "ferromagnetic", "net_spin_moment_μB_per_formula_unit": 2.14, "largest_atomic_spin_moment_μB": 1.11}, "measured": ["Measured at an unlisted temperature: a = 5.016 Å and c = 4.220 Å (Anisotropy in single-crystal refractory compounds, Proceedings of an international symposium 1, 3, 1968; COD 1511063). The relaxed volume is 2.8% larger. In the measured cell, the relaxed fractional coordinates put every atom within 0.04 Å of its measured place."], "notes_on_the_results": {"notes": ["Relaxed Co₂B: space group I4/mcm, 6 atoms in the primitive cell, 9.09 Å³ per atom, 7.83 g/cm³", "Neighbours: Co has 4 B at 2.15 Å and 11 Co at 2.41 to 2.78 Å. B has 8 Co at 2.15 Å and 2 B at 2.19 Å.", "Formation energy: −0.115 eV per atom, from ferromagnetic hcp Co (space group P6_3/mmc) and α-rhombohedral B (space group R-3m).", "Magnetism: ferromagnetic, with a net moment of 2.14 μB per formula unit (μ₀M = 0.916 T). The moments within atomic spheres, whose radii are about 0.4 of each atom's shortest bond and so grow with it, are Co 1.11, B −0.05 μB.", "This is the lowest state found from 11 collinear starts. On the structure relaxed from parallel spins, rougher runs with fewer k-points give the states these energies in meV per Co, by the share of Co–Co pairs that are opposed: parallel, 0; none at 2.41 Å, half at 2.46 Å and half at 2.62 Å, +44; none at 2.41 Å, half at 2.46 Å and none at 2.62 Å, +47; none at 2.41 Å, none at 2.46 Å and all at 2.62 Å (0.8 μB on Co), +61; all at 2.41 Å, none at 2.46 Å and half at 2.62 Å (0.8 μB on Co), +71. With each relaxed and with the full k-points, the best other state lies 34 meV per Co higher. The list leaves out further states, from +72 up.", "Band gap (BLYP): none, so it is a metal. The density of states at the Fermi level, averaged over about 0.1 eV, is 0.90 per eV per atom. Its spin polarisation is 42%, in favour of the minority spin."]}, "run_times": {"this_calculation": ["BLYP single point, 11 runs: from 7 s (6 atoms, 192 k-points, spin-polarised) to 24 s (12 atoms, 288 k-points, spin-polarised, light settings) on 4 vCPUs (Intel Xeon), summing to 2.9 min.", "BLYP single point (12 atoms, 864 k-points, spin-polarised): 6 s on 16 vCPUs (AMD EPYC).", "BLYP relaxation (6 atoms, 9×9×9 k-mesh, spin-polarised, 8 steps): 25 s on 4 vCPUs (Intel Xeon).", "BLYP relaxation (12 atoms, 360 k-points, spin-polarised, 8 steps): 7 s on 16 vCPUs (AMD EPYC).", "BLYP single point, 2 runs (spin-polarised, light settings): 36 s (12 atoms, 288 k-points) and 67 s (6 atoms, 576 k-points) on 4 vCPUs (Intel Xeon).", "BLYP single point (6 atoms, 576 k-points, spin-polarised, light settings): 34 s on 16 vCPUs (Intel Xeon).", "BLYP relaxation (12 atoms, 360 k-points, spin-polarised, 8 steps): 37 s on 16 vCPUs (AMD EPYC).", "BLYP single point with band energies (6 atoms, 12×12×12 k-mesh, bands at 349 k-points, spin-polarised): 21 s on 4 vCPUs (Intel Xeon).", "Together these used 44 vCPU-minutes."]}}